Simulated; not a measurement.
{"formula": "FrBe4As3", "space_group": "P4/mmm", "property": "refractive index and optical absorption", "method": {"name": "r²SCAN by independent particles, moved to HSE06's gap, without excitons, local fields, phonons or spin–orbit coupling", "program": "dft", "known_error": "In our tests on 54 crystals with direct gaps over 1.2 eV, it missed the refractive index measured below the gap by 3% on average, while Abbe numbers were about a quarter too high, and absorption near the edge was often only half the measured."}, "notes": ["The onsets share the error of HSE06's gap. In our tests on 150 semiconductors to which it gave 1 to 4 eV, HSE06 missed the measured gap by 0.3 eV on average, and was up to about 1 eV too narrow in ionic ones.", "The remaining notes are on the crystal's structure and ground state.", "Nearly all the compounds of Fr from which the hull is built are copies of like elements' compounds, so a missing competing phase is likelier than usual.", "With spin–orbit coupling a gap in r²SCAN is usually too narrow, so it needn't be nearer the real one than the gap without."], "caution": "Some of these results are doubtful; see the notes after them.", "values": {"refractive_index_at_long_wavelengths": 2.88, "electronic_permittivity": 8.3, "refractive_index_at_589_nm": 3.04, "refractive_index_at_589_nm_by_polarisation": {"across c": 3.05, "along c": 3.02}, "birefringence_at_long_wavelengths": 0.097, "birefringence_at_589_nm": 0.035, "abbe_number": null, "onset_of_direct_absorption_at_1_per_μm_eV": 1.35, "onset_above_band_gap_eV": 0.2, "onset_of_direct_absorption_at_10_per_μm_eV": 3.47, "direct_absorption_at_589_nm_per_μm": 2.1, "efficiency_of_an_ideal_solar_cell_0.5_μm_thick_by_direct_absorption_percent": 24.5}, "structure": {"cell": {"a": 3.822, "c": 10.551}, "sites": [["Fr", "1a", 0, 0, 0], ["Be", "4i", 0, 0.5, 0.3614], ["As", "1b", 0, 0, 0.5], ["As", "2h", 0.5, 0.5, 0.2473]], "relaxed_in": "r²SCAN", "starting_structure": "a guess, made by putting other elements into another crystal's structure, with its cell estimated from like compounds, by learned potentials and a fit to DFT's volumes"}, "ground_state": {"method": "r²SCAN", "program": "dft", "energy_above_hull_meV_per_atom": 0, "magnetic_order": "none"}, "notes_on_the_results": {"notes": ["Every transition is moved up by 0.21 eV, which makes the least direct gap 1.32 eV, as in HSE06. The band gap in HSE06 is 1.15 eV, and without phonons nothing is absorbed between the two.", "The transition across r²SCAN's least direct gap, at Γ, is weak: its Kane energy 2|p|²/m is 0.82 eV, as a mean over polarisations (1.2 across c and 0.00 along c). Several states lie at each end, and the Kane energy is summed over those at one end. The first transition at that point whose mean Kane energy is 1 eV or more lies 1.55 eV higher.", "Some polarisation reaches 1 per μm at 1.34 eV, and at 1.66 eV all of them do, a spread of 0.32 eV. By axis, it is first reached at 1.34 eV across c and 1.66 eV along c.", "Up to 8 eV, the mean ε₂, smoothed by 0.1 eV, has peaks of 0.95 at 1.6 eV and 21 at 5.2 eV.", "Light of 589 nm lies above the direct gap, so the index there is the real part of a complex one, which we haven't tested and which can change fast with the wavelength. The mean index rises by 0.1867 from 656 to 486 nm, for an Abbe number of 10.9, which doesn't count, since the crystal absorbs at or near those wavelengths.", "Sunlight (AM1.5G) offers 42.6 mA/cm² above the band gap of 1.15 eV, of which a film 500 nm thick on a mirror, with no reflection at its front, absorbs 31.4 by direct transitions. With only the radiative loss of a perfect absorber with that gap, a film's efficiency would be 24.5%.", "Spin–orbit coupling, which is left out, narrows the least direct gap by 0.13 eV, and may move the onsets by as much.", "The remaining notes are on the crystal's structure and ground state.", "At its size, the gap in r²SCAN is typically 20 to 40% too narrow, by our tests, and can be under half the real one."]}, "run_times": {"this_property": ["HSE06 single point with band energies (8 atoms, 147 k-points, bands at 3 k-points): 10 s on 16 vCPUs (AMD EPYC).", "r²SCAN single point with independent-particle optics, 2 runs (8 atoms, 196 k-points): 24 s (1 k-point for the optics, 12 empty bands) and 4.3 min (31 empty bands, k·p interpolation between the k-points) on 4 vCPUs (Intel Xeon).", "Together these used 21 vCPU-minutes."]}}